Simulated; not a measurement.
{"formula": "Ba2TiIrO6", "space_group": "Fm-3m", "property": "surface energy and work function", "of": {"face": "(1 0 0)", "terminations": ["TiIrO4, with Ba2O2 at 2.00 Å beneath it as cut", "Ba2O2, with TiIrO4 at 2.00 Å beneath it as cut"]}, "method": {"name": "r²SCAN on a slab", "program": "dft", "known_error": "In our r²SCAN tests on four faces of Fe and Ni, work functions were 0.25 to 1.0 eV too low, and Fe's mean surface energy matched measurement; other magnets' are untested."}, "notes": ["The slab was started in the crystal's magnetic order, and no other was tried at the face.", "The surface stress is rough: in our test on one face of a metal, it went from 0.8 to 1.9 N/m with the mesh and the thickness.", "The moments are sizes, for each element's outermost atoms, however deep those lie. Each is within a sphere whose radius is about 0.4 of its atom's shortest bond, so a change in that bond at the face changes the value by that alone.", "The cut breaks 25.0 Ba–O (2.83 Å), 3.1 Ir–O (2.02 Å) and 3.1 Ti–O (1.98 Å) bonds per nm², for the two new faces together.", "The slab's two sides differ, so its energy and stress are their means, and any pair of numbers is in the order of the terminations.", "The slab is bare and stoichiometric. A learned potential (PET-OMat) chose its cut and starting positions, from which r²SCAN relaxed it, with its middle held. A reconstruction may have been missed, and no other thickness was tried.", "The values leave out spin–orbit coupling.", "The remaining notes are on the crystal's structure and ground state.", "Without a U, r²SCAN can turn an insulating oxide or halide with moments into a metal.", "The magnetic orders were compared without spin–orbit coupling, which is strong on Ir, and can change which is lowest.", "r²SCAN can give a metal moments that are too large, or that the real one lacks, and can choose the wrong order."], "caution": "The crystal's structure or ground state is in some doubt; see the notes after the results.", "structure": {"cell": {"a": 8.003}, "sites": [["Ba", "8c", 0.25, 0.25, 0.25], ["Ti", "4a", 0, 0, 0], ["Ir", "4b", 0.5, 0.5, 0.5], ["O", "24e", 0.2475, 0, 0]], "relaxed_in": "r²SCAN", "starting_structure": "a calculated one from the Alexandria database", "slab": {"atoms": 30, "thickness_A": 12.0, "surface_cell": {"a": 5.66, "b": 5.66, "gamma": 90.0}}}, "values": {"mean_surface_energy_J_per_m2": 1.26, "work_function_eV": [5.17, 1.9], "mean_tensile_surface_stress_averaged_over_directions_N_per_m": 2.7, "outer_atoms_move_out_from_slab_middle_A": [{"Ti": -0.12, "Ir": -0.03, "O": 0.01}, {"O": 0.0, "Ba": -0.09}], "moment_within_spheres_of_topmost_atoms_μB": [{"Ir": 0.36}, {"Ir": 0.4}], "their_moment_within_spheres_in_the_crystal_μB": [{"Ir": 0.44}, {"Ir": 0.44}]}, "ground_state": {"method": "r²SCAN", "program": "dft", "energy_above_hull_meV_per_atom": 10, "magnetic_order": "ferromagnetic"}, "notes_on_the_results": {"notes": ["The remaining notes are on the crystal's structure and ground state.", "The Ir ions lie on a symmetry axis and, by a rough count from the net moment, may have their d level partly filled. Uniform strains that split it led to no clearly lower state, but no run started from a Jahn–Teller distortion that alternates from ion to ion. So r²SCAN could have missed a gap that needs such a distortion, or an order of the orbitals or charges.", "Spin–orbit coupling takes the ground state's largest spin moment from 0.44 to 0.13 μB."]}, "run_times": {"this_property": ["The learned potential PET-OMat, first guess at the structure, which DFT may not use (10 atoms): 9 s on 4 vCPUs (AMD EPYC).", "The learned potential PET-OMat, screening and relaxations of candidate slabs, 4 runs (at most 96 atoms): from 35 s (1 face) to 1.8 min (8 faces) on 16 vCPUs, summing to 3.8 min.", "r²SCAN relaxation in a fixed cell, 3 runs (spin-polarised, cell with vacuum): from 81 s (30 atoms, 49 k-points, 6 steps) to 4.1 min (60 atoms, 28 k-points, 7 steps) on 16 vCPUs (Intel Xeon), summing to 8.3 min.", "r²SCAN single point, 6 runs (spin-polarised): from 49 s (10 atoms, 1,700 k-points) to 4.2 min (60 atoms, 60 k-points, cell with vacuum) on 16 vCPUs (Intel Xeon), summing to 13 min.", "Together these used 6.6 vCPU-hours.", "These runs were for 3 cuts of its faces together."]}}